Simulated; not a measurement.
{"formula": "SrMg2N2", "space_group": "P-3m1", "property": "self-trapping of a carrier as a small polaron", "of": {"carrier": "electron"}, "method": {"name": "r²SCAN supercell at one k-point, searched from several distortions in PBEsol, with the carrier's self-interaction avoided by taking its energy from an orbital of the distorted, neutral cell and its forces from a run with a twentieth of it", "program": "VASP 6.6.1, with our DFT code for the permittivities", "known_error": "In 34 cases in oxides and halides, of which only three were free holes, it agreed with measurement on whether a carrier traps itself."}, "notes": ["A starting distortion around a single atom was calculated for Sr and Mg, and for no other element.", "The remaining notes are on the crystal's structure and ground state.", "The gap in r²SCAN is typically 20 to 30% too narrow, by our tests."], "values": {"trapping_energy_eV": 0.0}, "structure": {"cell": {"a": 3.612, "c": 6.346}, "sites": [["Sr", "1a", 0, 0, 0], ["Mg", "2d", "1/3", "2/3", 0.3694], ["N", "2d", "1/3", "2/3", 0.7195]], "relaxed_in": "r²SCAN", "starting_structure": "a calculated one from the Materials Project"}, "ground_state": {"method": "r²SCAN", "program": "our DFT code", "energy_above_hull_meV_per_atom": 0, "magnetic_order": "none"}, "notes_on_the_results": {"notes": ["The supercell has 60 atoms, and its images lie 9.6 Å apart. In that cell, at one mean-value k-point, away from Γ, VASP relaxed three starting distortions with PBEsol, in which none bound the electron, and then the likeliest of them with r²SCAN. In r²SCAN, at that k-point, the undistorted cell's lowest empty orbital is 69% on Sr, 19% on N and 12% on Mg, counting only what lies within spheres about the atoms, which would miss much of it if it is s-like.", "No self-trapped electron was found. From the likeliest starting structure it spread too far to count as localised in both functionals, even when the forces that it exerts on the atoms were artificially increased. So the trapping energy is given as 0. A large polaron, wider than the cell, isn't ruled out."]}, "run_times": {"this_property": ["Our DFT code, r²SCAN single point (5 atoms, 196 k-points): 7 s on 4 vCPUs (Intel Xeon).", "Our DFT code, r²SCAN DFPT Γ-point phonons, permittivity and Born charges with their ground state (5 atoms, 243 k-points, further k-points of its own for the field's response): 26 s on 4 vCPUs (AMD EPYC).", "pydefect, finite-size charge corrections: 3 s on 4 vCPUs (AMD EPYC)."]}}